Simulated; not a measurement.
{"formula": "Ca5N2S2", "space_group": "C2/m", "property": "electric field gradients and quadrupole couplings", "method": {"name": "r²SCAN", "program": "dft", "known_error": "In our tests on 74 crystals, 83 quadrupole couplings of various elements lay typically 10% from the measured ones, and within 25% four times in five, though small ones can be far off."}, "notes": ["The gradients are for atoms at rest. Vzz is the tensor's principal value of largest size. A coupling is the size of eQVzz/h, for the isotope's tabulated quadrupole moment Q (Stone, IAEA, INDC(NDS)-0833, 2021). A site's number counts its element's sites in the structure's order.", "The remaining notes are on the crystal's structure and ground state.", "The gap in r²SCAN is typically 20 to 30% too narrow, by our tests."], "caution": "Some of these results are doubtful; see the notes after them.", "values": {"sites": {"Ca1": {"Vzz_1e21_V_per_m2": -4.53, "asymmetry": 0.75, "isotope": "43Ca", "quadrupole_coupling_size_MHz": 4.46, "highest_NQR_line_MHz": 0.899}, "Ca2": {"Vzz_1e21_V_per_m2": 3.94, "asymmetry": 0.38, "isotope": "43Ca", "quadrupole_coupling_size_MHz": 3.89, "highest_NQR_line_MHz": 0.821}, "Ca3": {"Vzz_1e21_V_per_m2": -6.03, "asymmetry": 0.91, "isotope": "43Ca", "quadrupole_coupling_size_MHz": 5.95, "highest_NQR_line_MHz": 1.16}, "N": {"Vzz_1e21_V_per_m2": 0.65, "asymmetry": 0.69, "Vzz_axis": "at 26° to its shortest bond (to Ca)", "isotope": "14N", "quadrupole_coupling_size_MHz": 0.32, "highest_NQR_line_MHz": 0.295}, "S": {"Vzz_1e21_V_per_m2": -2.83, "asymmetry": 0.05, "isotope": "33S", "quadrupole_coupling_size_MHz": 4.74, "highest_NQR_line_MHz": 2.37}}}, "structure": {"cell": {"a": 13.064, "b": 4.607, "c": 7.53, "beta": 124.93}, "sites": [["Ca", "2a", 0, 0, 0], ["Ca", "4i", 0.1191, 0, 0.7338], ["Ca", "4i", 0.3518, 0, 0.6208], ["N", "4i", 0.1126, 0, 0.4173], ["S", "4i", 0.3768, 0, 0.0327]], "relaxed_in": "r²SCAN", "starting_structure": "a calculated one from the Alexandria database"}, "ground_state": {"method": "r²SCAN", "program": "dft", "energy_above_hull_meV_per_atom": 63, "magnetic_order": "none"}, "notes_on_the_results": {"notes": ["By Löwdin's projections, N's p orbital along the axis of Vzz holds 1.44 electrons, and the two across it 1.46 each on average. These counts move charge from anions to cations, so they compare only between sites with like neighbours, and to about 0.03 electron. In our tests an imbalance of under 0.2 electron followed the gradient poorly.", "Where the asymmetry is near 1, Vzz's sign and axis say little."]}, "run_times": {"this_property": ["r²SCAN single point with electric field gradients (9 atoms, 192 k-points): 10 s on 4 vCPUs (AMD EPYC).", "r²SCAN single point (9 atoms, 192 k-points): 13 s on 4 vCPUs (AMD EPYC).", "Together these used 92 vCPU-seconds."]}}